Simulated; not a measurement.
{"formula": "Cs2InVI6", "space_group": "C2/m", "property": "electric field gradients and quadrupole couplings", "method": {"name": "r²SCAN+U+rVV10 (U = 1 eV on V)", "program": "dft", "known_error": "In our tests on 74 crystals, none a known magnet or with a U, 83 quadrupole couplings lay typically 10% from the measured ones, but small ones can be far off, and in four salts with nearly degenerate d orbitals Fe's Mössbauer splittings were mostly 1.6 to 3 times too large."}, "notes": ["The gradients are for atoms at rest. Vzz is the tensor's principal value of largest size. A coupling is the size of eQVzz/h, for the isotope's tabulated quadrupole moment Q (Stone, IAEA, INDC(NDS)-0833, 2021). A site's number counts its element's sites in the structure's order.", "Spin–orbit coupling is left out, which can move the gradients at and beside In and I. In our tests it moved some heavy elements' by next to nothing, and Bi's in Bi₂Se₃ by over half.", "The gradients are those of the magnetic state, whose order, uneven filling of the orbitals or slight distortion can give a site a gradient or an asymmetry that the structure's symmetry forbids. Where it makes a site's atoms differ, the largest is given. An NQR line leaves out the hyperfine field of that order, which would split it.", "The remaining notes are on the crystal's structure and ground state.", "In our tests on five chlorides and bromides, the gap in r²SCAN with a U was up to 1.5 eV too narrow.", "r²SCAN+U+rVV10 can choose the wrong magnetic order, or give one to a crystal that really has none.", "With a U, an order of the d orbitals can distort a crystal far more than it really does."], "caution": "Some of these results are doubtful; see the notes after them.", "values": {"sites": {"Cs": {"Vzz_1e21_V_per_m2": -0.55, "asymmetry": 0.69, "isotope": "133Cs", "quadrupole_coupling_size_MHz": 0.046, "highest_NQR_line_MHz": 0.009}, "In": {"Vzz_1e21_V_per_m2": -0.62, "asymmetry": 0.93, "isotope": "115In", "quadrupole_coupling_size_MHz": 11.5, "highest_NQR_line_MHz": 1.77}, "V": {"Vzz_1e21_V_per_m2": 6.94, "asymmetry": 0.33, "isotope": "51V", "quadrupole_coupling_size_MHz": 8.73, "highest_NQR_line_MHz": 1.85}, "I1": {"Vzz_1e21_V_per_m2": 36.7, "asymmetry": 0.13, "Vzz_axis": "towards a neighbouring V", "isotope": "127I", "quadrupole_coupling_size_MHz": 611, "highest_NQR_line_MHz": 183}, "I2": {"Vzz_1e21_V_per_m2": 36.1, "asymmetry": 0.1, "Vzz_axis": "towards a neighbouring V", "isotope": "127I", "quadrupole_coupling_size_MHz": 600, "highest_NQR_line_MHz": 180}}}, "structure": {"cell": {"a": 14.558, "b": 8.386, "c": 8.544, "beta": 125.51}, "sites": [["Cs", "4i", 0.2512, 0, 0.7501], ["In", "2a", 0, 0, 0], ["V", "2d", 0, 0.5, 0.5], ["I", "4i", 0.2671, 0, 0.2242], ["I", "8j", 0.0213, 0.2638, 0.2912]], "relaxed_in": "r²SCAN+U+rVV10 (U = 1 eV on V)", "starting_structure": "a calculated one from the Open Quantum Materials Database"}, "ground_state": {"method": "r²SCAN+U+rVV10", "program": "dft", "energy_above_hull_meV_per_atom": 107, "magnetic_order": "antiferromagnetic"}, "notes_on_the_results": {"notes": ["By Löwdin's projections, I1's p orbital along the axis of Vzz holds 1.61 electrons, and the two across it 1.86 each on average; I2's p orbital along the axis of Vzz holds 1.62 electrons, and the two across it 1.86 each on average. These counts move charge from anions to cations, so they compare only between sites with like neighbours, and to about 0.03 electron. In our tests such counts followed large changes of a gradient, but not always those of about 10%.", "Where the asymmetry is near 1, Vzz's sign and axis say little.", "The remaining notes are on the crystal's structure and ground state.", "The crystal's relaxation began in space group Fm-3m with 10 atoms in the primitive cell, and didn't keep that symmetry.", "The electrons with a U may settle in several states, and this is the lowest that a search found in this cell.", "The ground state's band edges weren't searched for again with spin–orbit coupling, so its gap with that may be too wide."]}, "run_times": {"this_property": ["r²SCAN+U+rVV10 single point with electric field gradients (20 atoms, 64 k-points, spin-polarised): 2.2 min on 16 vCPUs (Intel Xeon).", "r²SCAN+U+rVV10 single point (20 atoms, 64 k-points, spin-polarised): 2.4 min on 16 vCPUs (Intel Xeon).", "Together these used 74 vCPU-minutes."]}}